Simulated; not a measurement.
{"formula": "RhOF", "space_group": "Pmmn", "property": "relaxed structure and formation energy", "method": {"name": "r²SCAN+rVV10", "program": "dft", "known_error": "On layered crystals in our tests, it missed measured formation enthalpies by 0.08 eV per atom and volumes by 1.9% on average; but in 131 F-rich crystals, r²SCAN+rVV10, mostly without a U, made every volume smaller than the measured one, by 6% on average. Its competing phases and elements may have used one too. Put on one zero, their energies agreed within 0.13 meV per atom in nine of ten, but about one magnetic run in fifty ended in another state."}, "notes": ["A learned potential took the relaxation's first steps, and DFT finished it. No distortion of lower symmetry was looked for, except any that an order of spins or orbitals brings, so the crystal may be unstable against one.", "The hull is built from a list of measured and predicted phases of these elements, in the same method. Most of those were relaxed by a learned potential and then loosely by DFT, which in a few left the potential's cell as it was.", "In our tests the cohesive energies of 22 transition metals missed by 0.4 eV per atom on average, and a compound carries its elements' errors in proportion.", "The formation energy is relative to fcc Rh, O₂ molecules and F₂ molecules.", "Our list of phases has no other structure of this formula, so none was compared."], "caution": "Some of these results are doubtful; see the notes after them.", "values": {"formation_energy_eV_per_atom": -1.274, "energy_above_hull_meV_per_atom": 65, "cohesive_energy_eV_per_atom": 4.46, "band_gap_eV": 0.54, "gap_is_direct": true, "least_direct_gap_eV": 0.54, "density_g_per_cm3": 6.71, "volume_Å3_per_atom": 11.37, "magnetic_order": "none", "dimensions_of_bonding": 2, "is_polar": false, "nearest_neighbours_Å": {"Rh–F": 2.02, "Rh–O": 2.02}, "neighbours": {"Rh": "2 F at 2.02 Å and 4 O (2 at 2.02 and 2 at 2.05 Å) [RhF₂O₄ octahedron, angles 80 to 100°]", "O": "4 Rh (2 at 2.02 and 2 at 2.05 Å)", "F": "2 Rh at 2.02 Å (100° apart)"}, "shortest_distances_of_other_pairs_Å": {"Rh–Rh": 3.07}, "lowest_mixture_of_other_formulas": [{"formula": "Rh2O3", "space_group": "Pbcn", "share_of_atoms": 0.556, "formation_energy_eV_per_atom": -0.944, "structure_is_from": "the Materials Project"}, {"formula": "RhF3", "space_group": "R-3c", "share_of_atoms": 0.444, "formation_energy_eV_per_atom": -1.832, "structure_is_from": "the Materials Project"}], "energy_above_that_mixture_meV_per_atom": 65}, "structure": {"origin_choice": 2, "cell": {"a": 3.087, "b": 4.016, "c": 5.502}, "sites": [["Rh", "2a", 0.25, 0.25, 0.157], ["O", "2b", 0.25, 0.75, 0.0806], ["F", "2b", 0.25, 0.75, 0.6058]], "relaxed_in": "r²SCAN+rVV10", "before_relaxation": {"source": "a calculated one from the Open Quantum Materials Database", "space_group": "Pmmn", "origin_choice": 2, "cell": {"a": 3.101, "b": 4.022, "c": 5.476}, "sites": [["Rh", "2a", 0.25, 0.25, 0.1619], ["O", "2b", 0.25, 0.75, 0.0786], ["F", "2b", 0.25, 0.75, 0.596]]}}, "notes_on_the_results": {"notes": ["With a gap as narrow as this crystal's, r²SCAN+rVV10 can put the wrong valley lowest, as it does in Ge.", "Through its 4 O and 2 F, Rh shares edges with 6 Rh, and corners with 2 Rh (Rh–O–Rh 156°).", "The strongest bonds, judged by their lengths, form layers, and the shortest contact between those is F–F at 2.79 Å.", "No moments survive from a start with parallel spins.", "The band gap is direct, at Γ.", "In our tests on compounds of Rh, Ir, Pd, Pt or Au with oxygen or a halogen, so narrow a gap in r²SCAN+rVV10 was typically 45 to 65% narrower than HSE06's, which may itself be too wide."]}, "run_times": {"relaxation_and_ground_state": ["The learned potential PET-MAD, first guess at the structure, which DFT may not use (6 atoms): 13 s on 4 vCPUs (AMD EPYC).", "r²SCAN+rVV10 single point, 2 runs (6 atoms): 7 s (120 k-points, spin-polarised) and 9 s (576 k-points) on 4 vCPUs (AMD EPYC).", "r²SCAN+rVV10 relaxation (6 atoms, 240 k-points, 9 steps): 17 s on 4 vCPUs (AMD EPYC).", "r²SCAN+rVV10 relaxation (6 atoms, 540 k-points, 4 steps): 8 s on 16 vCPUs (AMD EPYC).", "r²SCAN+rVV10 single point with band energies, 2 runs (6 atoms, 300 k-points): 8 s (bands at 10 k-points) and 11 s (bands at 300 k-points) on 4 vCPUs (AMD EPYC).", "Together these used 6.5 vCPU-minutes."]}}